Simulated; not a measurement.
{"formula": "Y3SnCN", "space_group": "P-3m1", "property": "Mössbauer parameters", "of": {"nucleus": "119Sn"}, "method": {"name": "r²SCAN", "program": "dft", "known_error": "In our tests its isomer shifts missed 27 measured ones by 0.12 mm/s on average, and its splittings were typically a quarter off, and too large for tin(II)."}, "notes": ["The parameters are for atoms at rest. Velocities are for the γ ray of 23.87 keV. The splitting has the sign of eQVzz, for the excited level's tabulated quadrupole moment Q of −132 mb (Stone, IAEA, INDC(NDS)-0833, 2021).", "The hyperfine field rests on the calculated magnetic order, leaves out its orbital and dipolar parts, and isn't given as a value. At Sb in Pd₂MnSb it was 15% too large (Phys. Rev. C 13, OSTI 7362589).", "The isomer shift is against CaSnO₃ or SnO₂, from the density at the nucleus by a straight line that is fitted to the measured shifts of 27 sites. How well it ranks similar crystals hasn't been tested.", "Spin–orbit coupling is left out, which can move the gradients at and beside Sn. In our tests it moved some heavy elements' by next to nothing, and Bi's in Bi₂Se₃ by over half.", "The gradients are those of the magnetic state, whose order, uneven filling of the orbitals or slight distortion can give a site a gradient or an asymmetry that the structure's symmetry forbids."], "caution": "The crystal's structure or ground state is in some doubt; see the notes after the results.", "values": {"sites": {"Sn": {"isomer_shift_mm_per_s": 2.28, "quadrupole_splitting_mm_per_s": 3.35, "Vzz_1e21_V_per_m2": -40.4, "asymmetry": 0, "Vzz_axis": "along c", "contact_hyperfine_field_T": null}}}, "structure": {"cell": {"a": 3.557, "c": 21.522}, "sites": [["Y", "1a", 0, 0, 0], ["Y", "1b", 0, 0, 0.5], ["Y", "2d", "1/3", "2/3", 0.1253], ["Y", "2d", "1/3", "2/3", 0.3691], ["Sn", "2c", 0, 0, 0.2435], ["C", "2d", "1/3", "2/3", 0.5733], ["N", "2d", "1/3", "2/3", 0.933]], "relaxed_in": "r²SCAN", "starting_structure": "a calculated one from the Open Quantum Materials Database"}, "ground_state": {"method": "r²SCAN", "program": "dft", "energy_above_hull_meV_per_atom": 118, "magnetic_order": "ferromagnetic", "kind_of_order_is_decided_in_this_method": false}, "notes_on_the_results": {"notes": ["At Sn the calculation gives a contact hyperfine field of +0.3 T, counted as positive along the crystal's net spin moment.", "By Löwdin's projections, Sn's valence shell holds 1.52 s and 2.84 p electrons, of which the p orbital along the axis of Vzz holds 1.29 electrons, and the two across it 0.78 each on average. These counts move charge from anions to cations, so they compare only between sites with like neighbours, and to about 0.03 electron. In our tests such counts followed large changes of a gradient, but not always those of about 10%. In a few test crystals an s electron was worth about +3.6 mm/s of shift, and a p electron −0.4.", "The remaining notes are on the crystal's structure and ground state.", "The magnetic order is undecided, since the lowest states are too close to rank with confidence. DFT often gives a metal weak moments that the real one lacks, so this one's may not be real."]}, "run_times": {"this_property": ["r²SCAN single point with electric field gradients, 2 runs (12 atoms, spin-polarised): 18 s (441 k-points) and 49 s (900 k-points) on 16 vCPUs (Intel Xeon).", "r²SCAN single point (12 atoms, 450 k-points, spin-polarised): 41 s on 16 vCPUs (Intel Xeon).", "Together these used 29 vCPU-minutes."]}}